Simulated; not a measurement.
{"formula": "Cs3Bi2PuTe6", "space_group": "C2/m", "property": "effective masses", "method": {"name": "r²SCAN+rVV10 without spin–orbit coupling or phonons, as the bare bands' conductivity masses, averaged over each edge's carriers at 300 K", "program": "The DFT code and BoltzTraP2 26.3.1"}, "notes": ["A carrier's mass is the harmonic mean over directions.", "The distance to the next band is the least at one k-point, among the states within 0.1 eV of the edge.", "A density-of-states mass is that of one band with both spins which would hold as many carriers.", "The moments are held in their order, which a real crystal may have lost at 300 K. Another order, even of nearly the same energy, can halve or double a heavy mass.", "Values are capped at 50 mₑ. A heavier mass is only rough, and the interpolation's noise can make it far too light.", "In reality an actinide's 5f bands are much changed by spin–orbit coupling and by correlation, which are left out, so the figures for any edge that is made of them are only a rough guide.", "Coordinates of k are in the reciprocal axes of the conventional cell.", "The remaining notes are on the crystal's structure and ground state.", "A partly filled 5f shell has several states in r²SCAN, and a calculation can end in one that is up to 0.1 eV per atom above the lowest, with another gap and another ranking of the magnetic orders.", "The ground state's two gaps alone don't show whether spin–orbit coupling has inverted the bands.", "With moments on an open 5f shell, the gap in r²SCAN+rVV10 was typically one to two thirds of HSE06's in our tests, both without spin–orbit coupling, which may narrow them.", "With spin–orbit coupling a gap in r²SCAN+rVV10 is usually too narrow, unless the bands are inverted, so it needn't be nearer the real one than the gap without.", "r²SCAN+rVV10 can choose the wrong magnetic order, or give one to a crystal that really has none."], "caution": "Some of these results are doubtful; see the notes after them.", "values": {"electron_mass_mₑ": 25, "electron_masses_by_direction_mₑ": {"at 3° from a": 17, "along b": 26, "at 3° from the normal to the ab plane": 43}, "electron_density_of_states_mass_mₑ": 12, "effective_density_of_conduction_states_at_300_K_per_cm3": 1e+21, "conduction_bottom_at": "zone-boundary point k = (0.5, 0.5, 0)", "distance_to_the_next_conduction_band_of_its_spin_eV": 0.0, "distance_to_the_conduction_bottom_of_the_other_spin_eV": 0.61, "hole_mass_mₑ": "over 50", "hole_masses_by_direction_mₑ": {"along b": "over 50", "at 4° from a": "over 50", "at 4° from the normal to the ab plane": "over 50"}, "hole_density_of_states_mass_mₑ": 16, "effective_density_of_valence_states_at_300_K_per_cm3": 1.5e+21, "valence_top_at": "zone-boundary point k = (0.5, 0.5, −0.5)", "distance_to_the_next_valence_band_of_its_spin_eV": 0.07, "distance_to_the_valence_top_of_the_other_spin_eV": 0.52}, "structure": {"cell": {"a": 7.979, "b": 13.81, "c": 9.247, "beta": 106.85}, "sites": [["Cs", "2a", 0, 0, 0], ["Cs", "4g", 0, 0.3331, 0], ["Bi", "4h", 0, 0.1668, 0.5], ["Pu", "2d", 0, 0.5, 0.5], ["Te", "4i", 0.2304, 0, 0.6953], ["Te", "8j", 0.2321, 0.3331, 0.6937]], "relaxed_in": "r²SCAN+rVV10", "starting_structure": "a calculated one from the Alexandria database"}, "ground_state": {"method": "r²SCAN+rVV10", "program": "dft", "energy_above_hull_meV_per_atom": 3, "magnetic_order": "ferromagnetic"}, "notes_on_the_results": {"notes": ["The valence band comes within 0.02 eV of its top at the zone-boundary point k = (0.5, 0.5, 0) too.", "Holes, whose edge lies at the zone-boundary point k = (0.5, 0.5, −0.5): 140 mₑ along b, 180 at 4° from a and 1600 at 4° from the normal to the ab plane, with a harmonic mean of 220. Their band comes within 0.02 eV of that edge at the zone-boundary point k = (0.5, 0.5, 0), where the gap counts as direct. Their density-of-states mass, that of one band with both spins which would hold as many carriers as all their valleys do, is 15.5 mₑ. At the edge's own wavevector, the next band of its spin lies 0.07 eV lower. Among the states within 0.1 eV of the edge, that vertical distance is no smaller. The other spin's edge lies about 0.52 eV lower.", "HSE06 puts the conduction bottom at zone-boundary point k = (0, 0, 0.5), so the electrons' masses may differ from these.", "The gap of these bands, 1.00 eV, is well under HSE06's, 2.13, so their edges may be other states than the real ones, or have other shapes.", "The remaining notes are on the crystal's structure and ground state.", "The ground state's moments on plutonium are the spins alone, without the orbital moments that spin–orbit coupling brings. The real moments on plutonium, and their order, may be quite different, or they may vanish."], "on_the_method": {"known_error": "We have no test on magnets or on bands as narrow as its electrons' and holes', whose masses depend strongly on the functional, and whose real carriers often hop as small polarons."}}, "run_times": {"this_property": ["r²SCAN+rVV10 single point with band energies, 6 runs (12 atoms, 96 k-points, spin-polarised): from 5.5 min (bands at 320 k-points) to 9.7 min (bands at 255 k-points) on 16 vCPUs, summing to 43 min.", "BoltzTraP2, band interpolation and Boltzmann transport (12 atoms, 7 bands, 514 irreducible k-points): 8 s on 4 vCPUs (AMD EPYC).", "Together these used 12 vCPU-hours."]}}